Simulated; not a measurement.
{"formula": "BiSeI", "space_group": "Pnma", "property": "relaxed structure and ground state", "method": {"name": "r²SCAN-L", "program": "VASP 6.6.1", "in_general": "The crystal is relaxed with density functional theory in VASP, a plane-wave PAW code, using r²SCAN-L, a meta-GGA functional that takes the density's Laplacian in place of the orbitals' kinetic energy, with spin. DFT starts from a learned potential's guess (PET-MAD or PET-OMat) where that lies near the starting structure, and from the starting structure too where the guess goes far. A few collinear magnetic orders are tried wherever a moment survives, and the relaxation keeps the starting symmetry unless such an order lowers it. All this is at 0 K, for perfectly ordered crystals, without zero-point energy, spin–orbit coupling, a Hubbard U or long-range dispersion forces. VASP gives the energies, forces and stresses, and our own optimiser moves the atoms and the cell, with the stress corrected for the finite cutoff. With moments it converges badly in VASP at these settings. In our tests on 16 small magnets a tenth of its runs failed, and only four crystals had a result after four or more hours on 16 CPUs. Four elements that it doesn't take here converged in it to energies that seem too low by over 0.1 eV per atom, and a compound could do the same.", "caveats": ["Spin–orbit coupling, which is left out, may narrow this gap. In our tests on 266 insulators with bismuth, pooled over methods from PBE and r²SCAN to hybrids and G₀W₀, it took 0.45 eV off the gap in the median, and up to 1.7.", "In our tests this functional took one or more elements, which it isn't run on, to energies that seem too low by over 0.1 eV per atom. A compound could do the same."]}, "values": {"volume_Å3_per_atom": 35.03, "density_g_per_cm3": 6.56, "formation_energy_eV_per_atom": -0.487, "band_gap_eV": 1.76, "least_direct_gap_eV": 1.77, "magnetic_order": "none"}, "structure": {"cell": {"a": 8.942, "b": 4.26, "c": 11.036}, "sites": [["Bi", "4c", 0.1168, 0.25, 0.1279], ["Se", "4c", 0.3306, 0.25, 0.4573], ["I", "4c", 0.0208, 0.25, 0.6808]], "relaxed_in": "r²SCAN-L", "starting_structure": "a measured one from the Crystallography Open Database", "before_relaxation": {"space_group": "Pnma", "cell": {"a": 8.697, "b": 4.221, "c": 10.574}, "sites": [["Bi", "4c", 0.1285, 0.25, 0.1275], ["Se", "4c", 0.3306, 0.25, 0.4485], ["I", "4c", 0.0149, 0.25, 0.6718]]}}, "measured": ["Measured at an unlisted temperature: a = 8.697 Å, b = 4.221 Å and c = 10.574 Å (Braun and DiSalvo, Acta Crystallographica C, 2000; COD 2010577). The relaxed volume is 8.3% larger. In the measured cell, the relaxed fractional coordinates put every atom within 0.11 Å of its measured place."], "notes_on_the_results": {"notes": ["Relaxed BiSeI: space group Pnma, 12 atoms in the primitive cell, 35.03 Å³ per atom, 6.56 g/cm³", "Neighbours: Bi has 3 Se (1 at 2.73 and 2 at 2.88 Å) and 2 I at 3.24 Å. Se has 3 Bi (1 at 2.73 and 2 at 2.88 Å). I has 2 Bi at 3.24 Å (82° apart).", "The strongest bonds, judged by their lengths, form chains, and the shortest contact between those is Se–I at 3.71 Å.", "Formation energy: −0.487 eV per atom, from rhombohedral Bi (space group R-3m), trigonal Se (space group P3_121) and solid I₂ (space group Cmce).", "Magnetism: no moments survive from a start with parallel spins.", "Band gap (r²SCAN-L): 1.76 eV, indirect, from a point near k = (0.39, 0, 0.11) to a point near k = (0.28, 0, 0.38). At their nearest, the two edges' k-points lie 0.17 Å⁻¹ apart. The least direct gap is 1.77 eV, at a point near k = (0.28, 0, 0.35). Spin–orbit coupling, which is left out, may narrow this gap. In our tests on 266 insulators with bismuth, pooled over methods from PBE and r²SCAN to hybrids and G₀W₀, it took 0.45 eV off the gap in the median, and up to 1.7. Here k is in the reciprocal axes of the conventional cell."]}, "run_times": {"this_calculation": ["VASP, r²SCAN-L single point (12 atoms, 12 k-points, spin-polarised, light settings): 7.0 min on 4 vCPUs (AMD EPYC).", "The learned potential PET-OMat, finite-difference Hessian to precondition DFT's relaxation, 2 runs (12 atoms): 8 to 13 s each on 4 vCPUs (AMD EPYC).", "VASP, r²SCAN-L relaxation, 2 runs (12 atoms): 5.7 min (12 k-points, 4 steps) and 7.5 min (60 k-points, 3 steps) on 16 vCPUs (AMD EPYC).", "VASP, r²SCAN-L single point with band energies (12 atoms, 30 k-points, bands at 130 k-points): 8.9 min on 16 vCPUs (AMD EPYC).", "Together these used 6.4 vCPU-hours."]}}